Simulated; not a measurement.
{"formula": "CoAs3", "space_group": "Im-3", "property": "relaxed structure and ground state", "method": {"name": "r²SCANh", "program": "dft", "in_general": "The crystal is relaxed with density functional theory in a plane-wave PAW code, using r²SCANh, a hybrid of r²SCAN with a tenth of exact exchange, with spin. DFT starts from a learned potential's guess (PET-MAD or PET-OMat) where that lies near the starting structure, and from the starting structure too where the guess goes far. A few collinear magnetic orders are tried wherever a moment survives, and the relaxation keeps the starting symmetry unless such an order lowers it. All this is at 0 K, for perfectly ordered crystals, without zero-point energy, spin–orbit coupling, a Hubbard U or long-range dispersion forces. Here r²SCAN relaxes each crystal first and searches its magnetic orders. r²SCANh then relaxes it again on a coarser k-mesh, and its energy is corrected to the usual mesh by the change that r²SCAN shows between the two. That leaves an error of about 2 meV per atom in an insulator, and up to 20 in a metal. Where both functionals give a crystal no moments and a gap of over 0.15 eV, and r²SCAN shows that the coarser mesh displaces its structure, that is corrected in the same way.", "caveats": ["The hcp Co that was compared keeps the crystal's symmetry. In our tests in HSE06, a state of its d orbitals with lower symmetry lay up to 0.11 eV per atom below that, though still above fcc Co.", "If this gap lies between the filled and the empty d levels of Co, a hybrid may overstate it, since in pyrite HSE06 sets such levels over 1 eV farther apart than GW does (Zhang and Jiang, 2021, Front. Chem. 9, 747972)."]}, "notes": ["The hcp Co that was compared keeps the crystal's symmetry. In our tests in HSE06, a state of its d orbitals with lower symmetry lay up to 0.11 eV per atom below that, though still above fcc Co."], "values": {"volume_Å3_per_atom": 17.06, "density_g_per_cm3": 6.9, "formation_energy_eV_per_atom": -0.253, "band_gap_eV": 0.62, "least_direct_gap_eV": 0.63, "magnetic_order": "none"}, "structure": {"cell": {"a": 8.172}, "sites": [["Co", "8c", 0.25, 0.25, 0.25], ["As", "24g", 0, 0.1502, 0.3425]], "relaxed_in": "r²SCANh", "starting_structure": "a measured one from the Crystallography Open Database", "before_relaxation": {"space_group": "Im-3", "cell": {"a": 8.195}, "sites": [["Co", "8c", 0.25, 0.25, 0.25], ["As", "24g", 0, 0.1503, 0.3431]]}}, "measured": ["Measured at an unlisted temperature: a = 8.195 Å (Mandel and Donohue, Acta Crystallographica B 27, 2288, 1971; COD 2106188). The relaxed volume is 0.8% smaller. In the measured cell, the relaxed fractional coordinates put every atom within 0.01 Å of its measured place."], "notes_on_the_results": {"notes": ["Relaxed CoAs₃: space group Im-3, 16 atoms in the primitive cell, 17.06 Å³ per atom, 6.90 g/cm³", "Neighbours: Co has 6 As at 2.33 Å [CoAs₆ octahedron, angles 85 to 95°]. As has 2 Co at 2.33 Å and 2 As at 2.46 and 2.57 Å.", "Formation energy: −0.253 eV per atom, from ferromagnetic fcc Co (space group Fm-3m; r²SCANh puts this form 136 meV per atom lower than hcp Co) and grey As (space group R-3m).", "Magnetism: no moments. No lower state with moments came from a search in r²SCAN, or from a start with high spins in r²SCANh.", "r²SCAN had relaxed the crystal to 17.23 Å³ per atom.", "Band gap (r²SCANh): 0.62 eV, indirect, from Γ to a point near k = (0.29, 0, 0.09). At their nearest, the two edges' k-points lie 0.23 Å⁻¹ apart. The least direct gap is 0.63 eV, at Γ. If this gap lies between the filled and the empty d levels of Co, a hybrid may overstate it, since in pyrite HSE06 sets such levels over 1 eV farther apart than GW does (Zhang and Jiang, 2021, Front. Chem. 9, 747972). On this structure r²SCAN's gap is 0.17 eV, and direct. Here k is in the reciprocal axes of the conventional cell."]}, "run_times": {"this_calculation": ["r²SCAN single point, 6 runs (16 atoms): from 4 s (4×4×4 k-mesh, light settings) to 18 s (32 k-points, spin-polarised) on 4 vCPUs (AMD EPYC), summing to 59 s.", "r²SCAN relaxation (16 atoms, 4×4×4 k-mesh, 4 steps): 20 s on 4 vCPUs (AMD EPYC).", "r²SCANh single point, 4 runs (16 atoms): from 31 s (4×4×4 k-mesh) to 68 s (3×3×3 k-mesh, spin-polarised) on 16 vCPUs (AMD EPYC), summing to 3.4 min.", "r²SCANh relaxation (16 atoms, 3×3×3 k-mesh, 4 steps): 1.9 min on 16 vCPUs (AMD EPYC).", "r²SCAN single point with band energies, 3 runs (16 atoms, 5×5×5 k-mesh): from 17 s (bands at 16 k-points) to 21 s (bands at 35 k-points) on 4 vCPUs (AMD EPYC), summing to 55 s.", "r²SCANh single point with band energies, 2 runs (16 atoms, 4×4×4 k-mesh): 81 s (bands at 1 k-point) and 2.0 min (bands at 2 k-points) on 16 vCPUs (Intel Xeon).", "Together these used 2.5 vCPU-hours."]}}